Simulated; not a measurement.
{"formula": "Ba(PF6)Cl", "space_group": "R3m", "property": "Bader charges", "method": {"name": "r²SCAN, with Bader's analysis of the density", "program": "our DFT code", "known_error": "In our tests on over 100 crystals, our DFT code's and VASP's mean charges of an element differed by 0.01 e in the median, and by about 0.3 e at most, in perchlorates, where our DFT code's match a calculation with all the electrons."}, "notes": ["A Bader charge is not an oxidation state: in a salt it's usually smaller, and in an alloy it also counts how the atoms share the space.", "Our own script averages the atoms' charges, and gives any maximum of the density on a bond between two like atoms of a non-metal or metalloid to those atoms.", "The remaining notes are on the crystal's structure and ground state.", "The gap of a halide in r²SCAN is typically 25 to 35% too narrow, by our tests."], "structure": {"cell": {"a": 5.358, "c": 19.554}, "sites": [["Ba", "3a", 0, 0, 0], ["P", "3a", 0, 0, 0.1788], ["Cl", "3a", 0, 0, 0.676], ["F", "9b", 0.1415, 0.8585, 0.131], ["F", "9b", 0.1914, 0.8086, 0.8937]], "relaxed_in": "r²SCAN", "starting_structure": "a calculated one from the Alexandria database"}, "values": {"mean_charges_e": {"Ba": 1.73, "P": 4.0, "Cl": -0.79, "F": -0.82}, "mean_basin_volumes_Å3": {"Ba": 25.5, "P": 2.1, "Cl": 35.8, "F": 14.8}}, "ground_state": {"method": "r²SCAN", "program": "our DFT code", "energy_above_hull_meV_per_atom": 5, "magnetic_order": "none"}, "notes_on_the_results": {"notes": ["The basins leave out 6% of the cell, where the density is under 0.001 electrons per bohr³.", "The remaining notes are on the crystal's structure and ground state.", "The crystal's relaxation began in space group P1 with 9 atoms in the primitive cell, and ended within 0.03 Å of the higher symmetry of space group R3m."]}, "run_times": {"this_property": ["Our DFT code, r²SCAN single point with Bader charges (9 atoms, 245 k-points): 14 s on 16 vCPUs (Intel Xeon)."]}}